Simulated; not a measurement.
{"formula": "Ba3Ge2B6O16", "space_group": "P-1", "property": "surface energy and band edges", "of": {"face": "(0 0 1)", "termination": "O, with Ge at 1.67 Å, O at 1.80 Å, O at 2.24 Å and O at 2.66 Å beneath it as cut"}, "method": {"name": "r²SCAN on a slab, with HSE06 for the band edges that are marked so", "program": "dft", "known_error": "In our tests on ten faces, ionisation energies were on average 0.4 eV off in HSE06 and 0.8 in r²SCAN, and up to 1.1 and 1.7 too low (MgO), and seven faces' affinities 0.3 and 0.4 eV off on average, and up to 0.9 and 1.2; the surface energy is untested."}, "notes": ["The cut parts groups that share a corner in the crystal, and leaves the bridging O on only one of them. Such a face may bond again in a way that wasn't found, and lie much lower.", "The band edges are the crystal's own, and leave out the face's states in the gap.", "The cut isn't flat, but goes round some atoms.", "The cut breaks 15.4 Ba–O (2.81 to 3.28 Å) and 5.1 B–O (1.48 Å) bonds per nm², for the two new faces together.", "The slab is bare and stoichiometric. A learned potential (PET-OMat) chose its cut and starting positions, from which r²SCAN relaxed it, with its middle held. A reconstruction may have been missed.", "The remaining notes are on the crystal's structure and ground state.", "The gap in r²SCAN is typically 20 to 30% too narrow, by our tests."], "caution": "Some of these results are doubtful; see the notes after them.", "values": {"surface_energy_J_per_m2": 1.35, "ionisation_energy_eV": 10.11, "electron_affinity_eV": 5.03, "ionisation_energy_hse06_eV": 11.05, "electron_affinity_hse06_eV": 4.75, "gap_at_face_eV": 2.75, "filled_surface_states_above_valence_top_eV": 2.33, "tensile_surface_stress_averaged_over_directions_N_per_m": 0.9, "outer_atoms_move_out_from_slab_middle_A": {"O": -0.03}}, "structure": {"cell": {"a": 5.107, "b": 7.649, "c": 8.636, "alpha": 77.4, "beta": 77.34, "gamma": 88.23}, "sites": [["Ba", "1a", 0, 0, 0], ["Ba", "2i", 0.1185, 0.5788, 0.7406], ["Ge", "2i", 0.2708, 0.1696, 0.558], ["B", "2i", 0.3093, 0.7559, 0.2948], ["B", "2i", 0.4604, 0.3044, 0.9729], ["B", "2i", 0.4702, 0.0918, 0.2464], ["O", "2i", 0.0178, 0.7178, 0.3717], ["O", "2i", 0.1944, 0.3221, 0.9956], ["O", "2i", 0.2673, 0.1765, 0.3556], ["O", "2i", 0.2899, 0.9555, 0.6783], ["O", "2i", 0.3668, 0.9392, 0.2034], ["O", "2i", 0.3707, 0.6333, 0.1805], ["O", "2i", 0.4129, 0.7749, 0.9027], ["O", "2i", 0.4604, 0.7031, 0.4261]], "relaxed_in": "r²SCAN", "starting_structure": "a measured one from the Crystallography Open Database", "slab": {"atoms": 81, "thickness_A": 24.7, "surface_cell": {"a": 5.11, "b": 7.65, "gamma": 88.2}}}, "ground_state": {"method": "r²SCAN", "program": "dft", "energy_above_hull_meV_per_atom": 0, "magnetic_order": "none"}, "notes_on_the_results": {"notes": ["The face's states suggest that broken B–O bonds are left dangling, and a face that rebonds can have a far lower energy and other band edges."]}, "run_times": {"this_property": ["The learned potential PET-OMat, first guess at the structure, which DFT may not use (27 atoms): 16 s on 4 vCPUs (AMD EPYC).", "The learned potential PET-OMat, screening and relaxations of candidate slabs, 4 runs: from 2.3 min (at most 128 atoms, 1 face) to 16 min (at most 128 atoms, 15 faces) on 16 vCPUs, summing to 28 min.", "r²SCAN relaxation in a fixed cell, 7 runs (cell with vacuum): from 26 s (54 atoms, 8 k-points, 7 steps) to 2.3 min (162 atoms, 4 k-points, 7 steps) on 16 vCPUs, summing to 7.6 min.", "r²SCAN relaxation in a fixed cell (108 atoms, 4 k-points, cell with vacuum, 8 steps): 6 s on one H100 GPU.", "r²SCAN single point, 5 runs: from 21 s (27 atoms, 32 k-points) to 2.9 min (108 atoms, 4 k-points, cell with vacuum) on 4 vCPUs, summing to 4.9 min.", "r²SCAN single point, 11 runs: from 7 s (27 atoms, 36 k-points) to 67 s (162 atoms, 4 k-points, cell with vacuum) on 16 vCPUs, summing to 5.3 min.", "r²SCAN single point with band energies, 4 runs (cell with vacuum): from 61 s (81 atoms, 8 k-points, bands at 22 k-points) to 3.8 min (162 atoms, 4 k-points, bands at 14 k-points) on 16 vCPUs (AMD EPYC), summing to 7.5 min.", "r²SCAN single point with band energies, 2 runs (27 atoms, bands at 1 k-point): 13 s (16 k-points) and 15 s (24 k-points) on 4 vCPUs (AMD EPYC).", "HSE06 single point with band energies (27 atoms, 16 k-points, bands at 1 k-point): 25 s on 16 vCPUs (AMD EPYC).", "HSE06 single point, 3 runs (54 atoms, 6 k-points, cell with vacuum): 13 to 33 min each on 16 vCPUs, summing to 62 min.", "HSE06 single point (108 atoms, 4 k-points, cell with vacuum): 2.0 h on 32 vCPUs (AMD EPYC).", "Together these used 93 vCPU-hours and 6 s of an H100.", "These runs were for 4 cuts of its faces together."]}}